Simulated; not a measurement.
{"formula": "EuNi2As2", "space_group": "I4/mmm", "property": "Raman spectrum", "method": {"name": "harmonic modes at Γ, from force constants by displacements in r²SCAN", "program": "The DFT code, with our own scripts for the modes and their symmetries", "known_error": "In our tests on 8 metals, half of 23 measured Raman lines were met within 2.1%, but three were 13 to 15% off."}, "notes": ["Only a few kinds of bond are examined in naming a mode's motion, so it may also stretch others.", "The lines' areas aren't calculated.", "Scattering by magnons is left out.", "The k-points can move a metal's low modes far: in our tests a denser mesh raised one by half in one metal, and made a large imaginary one real in another.", "The remaining notes are on the crystal's structure and ground state.", "r²SCAN puts Eu's filled 4f levels too high, which narrows the gap of a compound of divalent Eu or closes it, and its volume can be 5% too small.", "r²SCAN can choose the wrong magnetic order in a metal."], "caution": "Some of these results are doubtful; see the notes after them.", "structure": {"cell": {"a": 4.08, "c": 10.107}, "sites": [["Eu", "2a", 0, 0, 0], ["Ni", "4d", 0, 0.5, 0.25], ["As", "4e", 0, 0, 0.3651]], "relaxed_in": "r²SCAN", "starting_structure": "a calculated one from the Materials Project"}, "values": {"lines_allowed_by_symmetry": 4, "strongest_line_cm-1": null, "strongest_line_percent_of_area": null, "strongest_line_efficiency_1e-9_per_cm_per_sr": null, "total_efficiency_1e-9_per_cm_per_sr": null, "lines": [{"frequency_cm-1": 36, "symmetry": "Eg", "kinetic_energy_and_motion": "Ni 59%, As 41%"}, {"frequency_cm-1": 145, "symmetry": "B1g", "kinetic_energy_and_motion": "Ni 100%"}, {"frequency_cm-1": 190, "symmetry": "A1g", "kinetic_energy_and_motion": "As 100%"}, {"frequency_cm-1": 239, "symmetry": "Eg", "kinetic_energy_and_motion": "As 59%, Ni 41%; stretches Ni–As"}], "optical_modes_by_where_symmetry_allows_them": {"Raman": "A1g + B1g + 2Eg", "infrared": "2A2u + 2Eu"}}, "ground_state": {"method": "r²SCAN", "program": "dft", "energy_above_hull_meV_per_atom": 0, "magnetic_order": "antiferromagnetic"}, "notes_on_the_results": {"notes": ["In r²SCAN the crystal has no gap, so any laser would be in resonance.", "A separate calculation of its harmonic spectrum, by frozen waves, found no imaginary mode at its own wavevectors."]}, "run_times": {"this_property": ["r²SCAN finite-difference Γ-point phonons with their ground state (10 atoms, 576 k-points, spin-polarised): 19 min on 16 vCPUs (Intel Xeon)."]}}